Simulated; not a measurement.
{"formula": "V3Te", "space_group": "Pm-3n", "property": "magnetic ground state among collinear orders", "method": {"name": "r²SCAN", "program": "dft", "known_error": "On metals of V to Ni other than oxides and halides in our tests, it told rightly whether a magnet has a net moment or is an antiferromagnet in 82 of 96, made strong magnets' net moments 14% too large on average, and gave moments to 13 of 22 that have no magnetic order. Its competing phases and elements may have used one too. Put on one zero, their energies agreed within 0.13 meV per atom in nine of ten, but about one magnetic run in fifty ended in another state."}, "notes": ["The values leave out spin–orbit coupling."], "structure": {"cell": {"a": 4.882}, "sites": [["V", "6c", 0.25, 0, 0.5], ["Te", "2a", 0, 0, 0]], "relaxed_in": "r²SCAN", "starting_structure": "a calculated one from the Alexandria database"}, "values": {"magnetic_order": "none", "kind_of_order_is_decided_in_this_method": true, "net_moment_μB_per_formula_unit": 0.0}, "ground_state": {"method": "r²SCAN", "program": "dft", "energy_above_hull_meV_per_atom": 130}, "notes_on_the_results": {"notes": ["No lower state came from starting with parallel or opposed spins."]}}